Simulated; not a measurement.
{"material": "amorphous SiO₂/largely crystalline HfO₂ with an oxide layer of 50% Al and 50% In", "family": "dipole layers between amorphous silica and largely crystalline hafnia", "design": {"dopant": "Al", "codopant": "In", "share": 50}, "added_cations_1e14_per_cm2": {"Al": 3.63, "In": 3.63}, "method": "Learned potentials made this structure. NEP89 quenched the two films, and PET-MAD relaxed them, and then, with every mass set to 25 u, melted the middle of the stack at 5000 K, held it at 3200 K for 4.5 ps, cooled it to 1400 K in 9 ps and then to 100 K, and relaxed it. r²SCAN at 500 eV (PAW, Γ point, dipole correction) then relaxed it for up to 12 steps, towards 0.12 eV/Å. Atoms tagged 0 stayed where the potentials put them, and those tagged 2 moved as one body. The undoped stacks' and crystalline oxides' values were calculated beforehand in the DFT code, with the same PAW files. A threshold shift is the vacuum step of a blank, which is the same stack with a layer of HfO₂, less this stack's.", "check_against_measurements": "This method missed its check: for six elements, differences between mean shifts were 0.32 V off, where 0.25 was allowed and predicting no change gives 0.44. That supports a large change's direction, and not its size. The other quantities are unchecked. Measured with Al alone, in other stacks: +40 mV for each 10¹⁴/cm² (Suarez-Segovia et al., IEEE Electron Device Letters), and +0.12 V for 0.56 nm of its oxide (Zheng et al., IEEE Transactions on Electron Devices, 2022). No measured shift was compared for In.", "limits": "There is no silicon channel, gate metal or fixed charge, and the layer was put at the interface by hand. The potentials have no explicit long-range electrostatics. PET-MAD's energies favour large dipoles more than r²SCAN's do, so it probably exaggerates differences between layers. The slab's free faces can set its gap. The melt's height is fixed by an assumed volume for each oxide, which the added thickness mostly repeats.", "note": "This is one small glass. Its step scatters from glass to glass by 0.6 to 1.2 V, depending on the layer, so only the mean of many is a prediction. A state's shares are as the DFT code divides it among the atoms, and another division would give other shares.", "zero_of_the_shifts": "The blank only adds HfO₂ to HfO₂, which should shift nothing, yet its vacuum step lies 0.26 ± 0.05 V from that of the stack with no layer, for an unknown cause. So the zero of these shifts is unsure by about that much, and those from the blank were mostly more negative than the measured ones.", "threshold_shift_of_all_cells_V": {"mean": 0.037, "standard_error": 0.075, "cells": 128, "mean_from_the_stack_with_no_layer": 0.302}, "r2SCAN": {"vacuum_step_hafnia_less_silica_eV": 0.219, "slab_gap_eV": 2.84, "highest_filled_state_shares": {"O": 0.95, "Si": 0.0, "Hf": 0.05, "In": 0.0, "Al": 0.0}, "lowest_empty_state_shares": {"O": 0.57, "Si": 0.06, "Hf": 0.01, "In": 0.34, "Al": 0.02}, "threshold_shift_V": -1.185, "largest_force_left_eV_per_angstrom": 0.115, "dopants": {"Al": {"effective_coordination_number": 4.33, "oxygen_bond_angstrom": 1.79, "share_of_its_oxygens_on_Si": 0.22, "share_of_its_oxygens_on_Hf": 0.78}, "In": {"effective_coordination_number": 4.22, "oxygen_bond_angstrom": 2.075, "share_of_its_oxygens_on_Si": 0.44, "share_of_its_oxygens_on_Hf": 0.67}}, "Si_O_Si_bridges": 42, "oxygens_on_one_Si": 12, "O_O_bonds": 0}, "HSE06_on_that_structure": {"vacuum_step_hafnia_less_silica_eV": 0.185, "slab_gap_eV": 3.878}, "structure_from_the_learned_potentials": {"cell_angstrom": [10.5, 10.5, 29.0], "elements": "O Si Si Si O O O Si O O O O O O O Si O O Si Si O O Si O O Si O O Si O Si O Si O Si O O O Si O O O O O Si Si O O O Si O O O O Si O O Si O O O O O Si O Si O Si Si Si O O O O Hf O O O Hf Hf O Hf O Hf Hf O O Hf O O O O Hf O O O O Hf Hf O O O Hf O O Hf O O O O Hf O Hf Hf O O Hf Hf Hf O O O O O O O O O Hf O O Hf Hf Hf Hf O O O O Hf O O O O O O In In In O O In O O Al O O O O O Al Al Al O", "tags": "00010101100101010011101101110001011110000001000010010101011110101100010112121211111222221212111212222222112122211212121121221211112122121122211111111111111111111111", "positions_angstrom": [[7.743, 0.365, 5.679], [9.655, 6.299, 8.298], [7.18, 1.645, 6.554], [8.254, 7.176, 10.936], [1.966, 5.513, 5.881], [2.95, 3.835, 9.943], [10.245, 7.582, 7.513], [2.778, 9.307, 10.349], [2.35, 0.333, 10.896], [6.762, 8.245, 5.484], [7.498, 1.3, 8.132], [10.161, 0.153, 10.688], [8.402, 5.485, 7.647], [3.882, 10.047, 17.822], [0.429, 5.288, 8.219], [9.708, 9.747, 11.954], [3.124, 0.401, 6.905], [3.268, 7.054, 7.643], [1.683, 8.328, 12.944], [3.888, 3.571, 11.295], [9.175, 8.403, 11.331], [9.973, 4.476, 5.927], [7.992, 6.41, 13.89], [6.456, 6.022, 14.334], [5.882, 6.712, 7.472], [10.169, 4.218, 14.697], [6.811, 7.656, 10.362], [7.139, 10.314, 10.257], [1.796, 0.036, 7.775], [5.55, 1.588, 6.354], [4.544, 6.226, 8.23], [2.176, 8.218, 11.359], [3.195, 3.532, 8.322], [9.148, 6.475, 9.803], [1.252, 2.782, 12.654], [1.175, 1.529, 13.749], [4.928, 0.207, 12.797], [1.057, 1.199, 8.67], [6.973, 10.341, 8.681], [4.412, 6.795, 5.345], [4.245, 4.676, 7.848], [9.366, 8.758, 5.493], [4.045, 2.17, 8.43], [5.092, 2.59, 10.923], [7.913, 9.271, 6.074], [8.308, 4.665, 6.25], [7.144, 5.593, 5.446], [2.264, 9.379, 8.821], [4.454, 4.828, 12.079], [2.872, 6.86, 6.066], [5.365, 10.351, 8.323], [4.572, 6.562, 9.801], [7.734, 9.245, 7.722], [4.421, 9.121, 10.437], [6.051, 6.814, 5.86], [0.7, 2.414, 11.168], [7.751, 3.126, 6.224], [8.405, 9.558, 14.486], [0.515, 9.458, 12.87], [5.072, 7.452, 12.336], [1.204, 6.927, 13.491], [1.903, 3.441, 7.31], [9.015, 5.33, 14.53], [0.908, 4.65, 6.787], [8.03, 6.269, 12.26], [5.246, 7.656, 10.784], [0.64, 10.018, 6.804], [0.274, 8.526, 6.313], [4.538, 0.976, 7.472], [0.924, 1.071, 10.304], [1.712, 7.989, 5.675], [8.612, 10.299, 13.006], [8.817, 4.311, 19.184], [2.16, 5.792, 21.834], [9.908, 2.326, 19.452], [10.133, 2.297, 21.627], [8.952, 7.396, 19.146], [2.161, 9.293, 21.837], [4.715, 2.006, 19.607], [2.035, 4.039, 17.501], [6.088, 0.471, 19.956], [10.163, 5.776, 19.548], [0.769, 4.733, 15.804], [3.627, 9.291, 23.234], [6.291, 0.548, 22.132], [7.406, 2.3, 21.835], [4.878, 5.798, 21.65], [6.291, 7.546, 22.132], [3.507, 5.323, 17.279], [4.922, 0.545, 23.607], [2.88, 2.815, 12.439], [7.737, 4.048, 23.651], [2.064, 0.559, 18.384], [0.583, 2.041, 17.649], [0.822, 3.924, 19.843], [7.404, 9.298, 21.837], [5.801, 2.28, 14.564], [3.626, 2.291, 23.234], [8.883, 2.296, 23.215], [10.176, 7.547, 23.582], [7.735, 0.549, 23.65], [10.132, 5.796, 21.627], [3.626, 5.792, 23.232], [4.878, 9.297, 21.651], [0.732, 7.566, 20.048], [3.644, 9.115, 16.119], [2.478, 7.541, 23.65], [0.841, 9.311, 18.266], [2.479, 4.042, 23.65], [4.922, 7.543, 23.607], [1.047, 0.542, 22.115], [5.791, 3.978, 16.543], [0.267, 1.163, 15.714], [1.047, 4.041, 22.112], [3.413, 0.471, 20.005], [2.478, 0.541, 23.655], [7.073, 3.823, 18.18], [8.883, 5.795, 23.214], [4.689, 2.352, 16.181], [6.899, 5.852, 17.543], [10.177, 4.043, 23.583], [6.035, 7.908, 19.922], [10.174, 0.546, 23.583], [4.922, 4.045, 23.608], [5.99, 3.699, 19.812], [4.879, 2.298, 21.651], [8.818, 0.59, 19.895], [1.953, 0.231, 16.237], [4.471, 9.143, 19.648], [3.173, 2.506, 18.372], [2.161, 2.29, 21.836], [5.183, 5.899, 16.329], [1.046, 7.543, 22.112], [8.882, 9.296, 23.215], [9.768, 9.27, 19.518], [7.406, 5.797, 21.835], [2.215, 7.805, 16.593], [8.445, 7.915, 14.353], [7.737, 7.546, 23.649], [6.291, 4.047, 22.133], [10.132, 9.296, 21.627], [2.876, 3.096, 15.88], [0.788, 0.748, 19.959], [9.558, 10.159, 15.455], [6.944, 9.997, 14.932], [7.986, 9.617, 18.099], [5.451, 0.663, 10.924], [7.115, 7.764, 18.186], [3.03, 0.612, 13.575], [1.037, 5.923, 18.096], [3.202, 7.809, 19.24], [1.992, 6.284, 15.239], [3.958, 6.056, 14.659], [5.217, 7.93, 16.666], [5.839, 0.596, 14.255], [0.477, 4.041, 13.259], [8.288, 2.159, 18.094], [2.8, 9.032, 13.937], [9.683, 2.784, 15.199], [5.837, 1.778, 17.86], [4.983, 5.981, 13.237], [1.698, 7.619, 18.398], [7.421, 0.687, 18.712], [4.35, 0.383, 15.271]]}, "structure_after_r2SCAN": {"cell_angstrom": [10.5, 10.5, 29.0], "elements": "O Si Si Si O O O Si O O O O O O O Si O O Si Si O O Si O O Si O O Si O Si O Si O Si O O O Si O O O O O Si Si O O O Si O O O O Si O O Si O O O O O Si O Si O Si Si Si O O O O Hf O O O Hf Hf O Hf O Hf Hf O O Hf O O O O Hf O O O O Hf Hf O O O Hf O O Hf O O O O Hf O Hf Hf O O Hf Hf Hf O O O O O O O O O Hf O O Hf Hf Hf Hf O O O O Hf O O O O O O In In In O O In O O Al O O O O O Al Al Al O", "tags": "00010101100101010011101101110001011110000001000010010101011110101100010112121211111222221212111212222222112122211212121121221211112122121122211111111111111111111111", "positions_angstrom": [[7.743, 0.365, 5.679], [9.655, 6.299, 8.298], [7.18, 1.645, 6.554], [8.183, 7.222, 10.879], [1.966, 5.513, 5.881], [2.906, 3.858, 9.912], [10.245, 7.582, 7.513], [2.737, 9.335, 10.365], [2.275, 0.352, 10.908], [6.762, 8.245, 5.484], [7.498, 1.3, 8.132], [10.09, 0.202, 10.652], [8.402, 5.485, 7.647], [3.567, 10.163, 17.794], [0.429, 5.288, 8.219], [9.608, 9.79, 11.906], [3.124, 0.401, 6.905], [3.268, 7.054, 7.643], [1.561, 8.34, 12.919], [3.817, 3.62, 11.288], [9.122, 8.439, 11.253], [9.973, 4.476, 5.927], [7.805, 6.499, 13.83], [6.284, 6.096, 14.309], [5.882, 6.712, 7.472], [9.964, 4.279, 14.58], [6.766, 7.731, 10.259], [7.127, 10.354, 10.258], [1.796, 0.036, 7.775], [5.55, 1.588, 6.354], [4.544, 6.226, 8.23], [2.114, 8.239, 11.349], [3.195, 3.532, 8.322], [9.111, 6.482, 9.787], [1.139, 2.861, 12.597], [1.024, 1.586, 13.652], [4.794, 0.303, 12.783], [1.057, 1.199, 8.67], [6.973, 10.341, 8.681], [4.412, 6.795, 5.345], [4.245, 4.676, 7.848], [9.366, 8.758, 5.493], [4.045, 2.17, 8.43], [5.025, 2.639, 10.921], [7.913, 9.271, 6.074], [8.308, 4.665, 6.25], [7.144, 5.593, 5.446], [2.264, 9.379, 8.821], [4.376, 4.903, 12.024], [2.872, 6.86, 6.066], [5.365, 10.351, 8.323], [4.548, 6.589, 9.786], [7.734, 9.245, 7.722], [4.378, 9.169, 10.428], [6.051, 6.814, 5.86], [0.633, 2.478, 11.094], [7.751, 3.126, 6.224], [8.228, 9.65, 14.413], [0.407, 9.484, 12.82], [5.056, 7.52, 12.287], [1.072, 6.948, 13.467], [1.903, 3.441, 7.31], [8.829, 5.405, 14.417], [0.908, 4.65, 6.787], [7.86, 6.351, 12.199], [5.214, 7.716, 10.738], [0.64, 10.018, 6.804], [0.274, 8.526, 6.313], [4.538, 0.976, 7.472], [0.871, 1.103, 10.296], [1.712, 7.989, 5.675], [8.481, 10.342, 12.914], [8.449, 4.4, 19.178], [1.771, 5.878, 21.781], [9.533, 2.413, 19.402], [9.744, 2.383, 21.575], [8.586, 7.488, 19.088], [1.772, 9.379, 21.784], [4.365, 2.085, 19.572], [1.648, 4.111, 17.47], [5.724, 0.549, 19.912], [9.797, 5.876, 19.5], [0.472, 4.796, 15.756], [3.238, 9.378, 23.182], [5.902, 0.635, 22.08], [7.017, 2.386, 21.782], [4.489, 5.884, 21.598], [5.902, 7.633, 22.08], [3.081, 5.431, 17.029], [4.532, 0.632, 23.554], [2.768, 2.912, 12.407], [7.348, 4.135, 23.598], [1.716, 0.642, 18.362], [0.26, 2.124, 17.581], [0.462, 4.01, 19.751], [7.014, 9.384, 21.785], [5.482, 2.396, 14.605], [3.237, 2.377, 23.182], [8.494, 2.383, 23.162], [9.786, 7.633, 23.529], [7.346, 0.636, 23.597], [9.743, 5.882, 21.575], [3.236, 5.878, 23.18], [4.489, 9.383, 21.599], [0.363, 7.662, 19.982], [3.317, 9.203, 16.115], [2.089, 7.627, 23.598], [0.482, 9.415, 18.215], [2.09, 4.128, 23.598], [4.533, 7.629, 23.555], [0.658, 0.628, 22.063], [5.336, 4.055, 16.597], [0.077, 1.275, 15.632], [0.657, 4.128, 22.06], [3.038, 0.567, 19.962], [2.089, 0.628, 23.603], [6.728, 3.924, 18.153], [8.494, 5.882, 23.162], [4.302, 2.398, 16.192], [6.616, 5.925, 17.445], [9.788, 4.13, 23.531], [5.668, 7.974, 19.858], [9.785, 0.633, 23.53], [4.533, 4.132, 23.556], [5.623, 3.781, 19.758], [4.49, 2.385, 21.599], [8.44, 0.691, 19.837], [1.706, 0.285, 16.18], [4.122, 9.222, 19.604], [2.856, 2.632, 18.322], [1.772, 2.377, 21.784], [4.896, 5.978, 16.246], [0.657, 7.629, 22.06], [8.493, 9.382, 23.162], [9.394, 9.375, 19.464], [7.016, 5.883, 21.783], [1.857, 7.93, 16.543], [8.247, 8.005, 14.286], [7.347, 7.632, 23.597], [5.902, 4.134, 22.081], [9.742, 9.383, 21.575], [2.451, 3.062, 15.843], [0.41, 0.837, 19.898], [9.382, 10.256, 15.367], [6.778, 10.12, 14.85], [7.633, 9.711, 18.047], [5.472, 0.726, 10.965], [6.762, 7.849, 18.131], [2.86, 0.634, 13.505], [0.68, 6.022, 18.04], [2.836, 7.919, 19.167], [1.797, 6.316, 15.273], [3.754, 6.152, 14.542], [4.891, 7.993, 16.652], [5.619, 0.719, 14.289], [0.342, 4.118, 13.178], [7.935, 2.262, 18.032], [2.666, 9.068, 13.901], [9.452, 2.831, 15.002], [5.496, 1.812, 17.823], [4.846, 6.066, 13.189], [1.322, 7.724, 18.344], [7.047, 0.782, 18.642], [4.115, 0.426, 15.245]]}, "run_times": ["melt and quench of 2 cells with the learned potential PET-MAD, 64 runs (164 atoms): 1,983 to 5,738 s each on 4 vCPUs (AMD EPYC, Intel Xeon).", "r²SCAN relaxation, 128 runs (164 atoms): 97 to 1,461 s each on 16 vCPUs (AMD EPYC, Intel Xeon).", "HSE06 single point, 4 runs (164 atoms): 412 to 609 s each on 16 vCPUs (AMD EPYC)."]}